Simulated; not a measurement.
{"material": "amorphous Ge₁₄Sb₁₄Se₇₂", "family": "selector and phase-change alloys", "design": {"base": "Se", "second": "Ge", "second_percent": 14, "third": "Sb", "third_percent": 14, "fourth": null, "fourth_percent": 0}, "nominal_atomic_percent": {"Ge": 14.0, "Sb": 14.0, "Se": 72.0}, "method": "One cell of this glass, which learned potentials quenched from the melt and DFT then relaxed. One cell's values scatter about the glass's. The melts were cooled under a load, which was chosen to bring six trial glasses near their measured densities. So fast a quench leaves more disorder than a real glass has, and the composition may really crystallise or unmix. The cells were relaxed in r²SCAN+rVV10 at one k-point, without spin, first by VASP and then more tightly by our DFT code, which moved this cell's atoms by up to 0.03 Å. The density, the neighbours, the spectrum and HSE06's levels are our DFT code's, of the cells as it left them. The moduli, the formation energy and any dielectric constant are VASP's, of the cells as VASP had left them. A cell counts as relaxed if no force is over 0.15 eV/Å. A learned potential proposes how the ions follow a strain or a field, and directions in which it slides are pinned. That can leave one cell's modulus a fifth too high. The moduli are Voigt's averages, an upper bound. Neighbours are counted within 0.4 Å of the sum of their covalent radii but not across four-membered rings, and their means are over the atoms. The mean bond length averages each kind of bond's median. The formation energy is from the elements' crystals and molecules, whose runs had their own cutoff and k-meshes, with no correction. The electrons' responses are plain r²SCAN's. The spectrum is our DFT code's, of independent electrons on a 2×2×2 mesh, with the empty bands raised by HSE06's shift. Tauc's line is fitted where α is 100,000 to 400,000 per cm. The index is at 1550 nm, from that spectrum alone. The index leaves out the defects' absorption, below the Tauc gap or under 0.25 eV in r²SCAN. From that cut up to the foot of the range of Tauc's fit, or to 0.2 eV above the cut if that is higher, ε₂ is capped by a curve of Tauc's form, (1 − cut/E)², which is scaled to meet the spectrum there, so that ε₂ falls to zero with no step. That shape is a choice. The cut, and the share of ε₂ that the cap keeps, are the whole glass's. A nearly gapless cell's index can be a fifth from the others'. In plain r²SCAN this cell's gap is 0.28 eV at Γ, but 0.15 eV on the spectrum's mesh, so a gap at Γ overstates its band gap.", "check_against_measurements": {"summary": "Against measurements on chalcogenide films and glasses, this method's mean error, and its root-mean-square error in a change, were: density 3% low and 4% (32 cases, and 1 with no value); Young's modulus 14% low and 20% (32 cases); index 7% high and 11% (18 cases); dielectric constant κ 4% high and 24% (8 cases, and 2 with no value); Tauc gap 22% low and 29% (27 cases). Over amorphous materials of all sorts, they were 1% high and 2% for 50 bond lengths, and 1% high and 13% for 53 coordination numbers. Between like materials the Tauc gap did no better than predicting no change. There were too few cases to judge dielectric constant κ. No formation energy or thermal conductivity was compared. The check didn't have the cap on the spectrum, or our DFT code's relaxation, spectra and levels, so the errors with those are untested.", "properties": {"density": {"bar": "met", "least_change_taken_as_resolved": "10%"}, "Young's modulus": {"bar": "missed, with an error in a change of 20%, against a bar of 13% and 44% for predicting no change", "least_change_taken_as_resolved": "22%"}, "refractive index": {"bar": "missed, with an error in a change of 11%, against a bar of 3.5% and 22% for predicting no change", "least_change_taken_as_resolved": "13%"}, "mean bond length": {"bar": "missed, with an error in a change of 2.7% among films, against a bar of 2% and 22% for predicting no change", "least_change_taken_as_resolved": "4%"}, "mean coordination number": {"bar": "missed, with an error in a change of 13% (15% among films), against a bar of 10% and 69% for predicting no change", "least_change_taken_as_resolved": "17%"}}, "failed": {"Tauc gap, between like materials": "an error in a change of 29%, against a bar of 9% and 24% for predicting no change"}}, "atoms_in_the_cell": {"Ge": 14, "Sb": 14, "Se": 72}, "density_g_per_cm3": 4.512, "youngs_modulus_gpa": null, "mean_coordination": 2.42, "mean_bond_length_angstrom": 2.465, "formation_energy_ev_per_atom": -0.127, "refractive_index": 2.692, "tauc_gap_ev": 1.732, "bulk_modulus_gpa": null, "shear_modulus_gpa": null, "hse06_gap_between_levels_at_gamma_ev": 0.47, "failures": ["It gave no response to a field. As VASP had left it, its gap in r²SCAN is under 0.25 eV, which is too narrow for a finite field."], "structure_from_the_learned_potential": {"cubic_cell_side_angstrom": 14.499, "positions_angstrom": {"Ge": [[6.497, 4.836, 9.402], [7.242, 10.597, 1.206], [4.106, 6.679, 1.527], [3.698, 11.398, 7.768], [1.546, 2.272, 3.873], [4.845, 3.276, 6.496], [13.785, 6.574, 10.712], [9.562, 10.686, 12.635], [9.859, 4.045, 14.271], [8.159, 3.235, 11.312], [0.575, 14.034, 2.946], [1.942, 4.93, 13.765], [3.444, 12.229, 4.221], [12.381, 0.343, 8.226]], "Sb": [[13.217, 5.895, 7.367], [7.576, 1.483, 0.236], [0.506, 6.448, 3.254], [7.182, 6.082, 5.637], [8.049, 7.092, 2.126], [5.081, 13.106, 0.919], [5.291, 0.36, 11.752], [4.206, 11.284, 11.246], [3.571, 8.112, 12.838], [13.087, 2.922, 10.646], [12.745, 12.916, 12.884], [0.905, 9.268, 5.282], [11.209, 10.177, 9.861], [1.639, 8.53, 8.942]], "Se": [[9.036, 11.489, 10.474], [9.252, 5.958, 4.119], [10.443, 12.411, 13.991], [12.684, 12.212, 5.826], [7.687, 12.905, 1.475], [4.518, 5.06, 8.053], [11.63, 3.839, 7.964], [8.259, 10.359, 6.87], [8.395, 9.564, 2.964], [8.98, 6.588, 7.536], [13.844, 11.054, 14.363], [11.2, 0.093, 3.381], [10.481, 7.434, 0.905], [5.568, 7.189, 14.218], [11.369, 0.981, 10.262], [2.692, 14.114, 11.641], [1.933, 11.125, 9.339], [1.455, 11.089, 13.358], [13.95, 1.882, 12.966], [0.28, 8.664, 11.151], [13.189, 5.581, 12.761], [4.752, 13.994, 3.432], [5.008, 8.801, 10.78], [0.613, 0.476, 5.129], [11.107, 11.101, 4.489], [1.562, 2.824, 12.685], [5.628, 14.299, 6.437], [11.775, 6.699, 9.452], [3.001, 5.795, 11.803], [14.181, 3.263, 2.823], [2.627, 12.929, 6.344], [5.412, 12.254, 9.163], [4.751, 1.36, 7.907], [0.679, 5.434, 9.093], [8.37, 1.051, 12.255], [11.313, 5.28, 1.154], [7.576, 4.094, 0.396], [3.204, 3.759, 4.736], [10.07, 4.513, 11.969], [7.583, 6.973, 9.368], [6.066, 4.311, 11.676], [5.328, 6.862, 3.497], [12.151, 2.036, 6.539], [2.221, 13.279, 13.801], [8.054, 14.171, 6.488], [7.764, 12.081, 5.426], [0.578, 2.119, 9.086], [14.011, 9.006, 7.508], [6.221, 12.574, 12.564], [4.189, 9.379, 6.642], [11.174, 12.904, 7.516], [3.315, 4.446, 1.136], [4.978, 1.493, 14.077], [6.999, 3.45, 5.544], [4.857, 10.471, 1.389], [1.896, 6.894, 5.436], [1.539, 11.87, 2.806], [11.033, 8.914, 12.127], [13.022, 11.896, 10.566], [13.147, 4.734, 4.334], [10.596, 1.801, 0.298], [10.831, 2.281, 2.631], [1.892, 1.14, 1.779], [0.276, 6.581, 14.293], [13.484, 8.517, 3.705], [0.137, 14.333, 8.801], [2.229, 8.09, 1.463], [4.514, 10.082, 4.296], [12.87, 13.647, 2.037], [7.668, 9.611, 13.583], [8.109, 3.133, 8.946], [10.318, 9.434, 5.869]]}}, "structure_relaxed_by_dft": {"cubic_cell_side_angstrom": 14.571, "positions_angstrom": {"Ge": [[6.363, 4.511, 9.334], [7.158, 10.811, 1.437], [4.08, 6.747, 1.284], [3.619, 11.547, 7.884], [1.636, 2.287, 3.663], [5.05, 2.978, 6.161], [13.739, 6.601, 10.72], [9.702, 10.913, 12.996], [9.843, 4.218, 14.271], [8.105, 3.166, 11.399], [0.502, 14.13, 2.889], [1.969, 5.118, 13.621], [3.314, 12.378, 4.321], [12.358, 0.25, 8.355]], "Sb": [[13.129, 5.837, 7.43], [7.71, 1.573, 0.344], [0.596, 6.464, 3.33], [7.252, 6.037, 5.635], [7.726, 7.341, 2.179], [5.009, 13.283, 1.048], [5.268, 0.421, 12.004], [4.238, 11.471, 11.347], [3.711, 8.318, 12.749], [13.193, 2.862, 10.742], [12.77, 13.209, 13.233], [1.047, 9.345, 5.324], [11.611, 10.178, 10.361], [1.582, 8.603, 9.001]], "Se": [[9.302, 11.383, 10.725], [9.183, 6.109, 3.888], [10.391, 12.775, 14.249], [12.777, 12.275, 5.889], [7.615, 13.093, 1.749], [4.404, 4.427, 7.951], [11.573, 3.757, 8.051], [9.006, 10.0, 7.365], [8.224, 9.657, 3.186], [8.988, 6.128, 7.552], [13.843, 11.305, 0.14], [11.194, 0.311, 3.418], [9.588, 7.586, 0.059], [5.646, 7.32, 14.165], [11.442, 0.949, 10.42], [2.668, 14.219, 11.947], [1.881, 11.184, 9.474], [1.307, 11.066, 13.608], [14.252, 1.887, 12.994], [0.094, 8.731, 11.145], [13.22, 5.599, 12.777], [4.398, 14.266, 3.463], [5.203, 9.051, 10.79], [0.633, 0.603, 5.014], [11.149, 11.183, 4.589], [1.652, 3.042, 12.49], [6.798, 14.505, 5.461], [11.712, 6.702, 9.487], [3.059, 6.04, 11.688], [14.324, 3.383, 2.755], [2.441, 12.968, 6.434], [5.321, 12.521, 9.234], [5.135, 0.761, 6.954], [0.559, 5.475, 9.114], [8.352, 1.027, 12.416], [10.986, 5.907, 0.908], [7.556, 4.19, 0.273], [3.452, 3.651, 4.404], [10.045, 4.476, 11.936], [7.355, 6.704, 9.131], [6.002, 4.254, 11.69], [5.329, 6.893, 3.3], [11.912, 1.884, 6.652], [2.242, 13.212, 14.049], [8.744, 13.947, 6.663], [7.843, 11.662, 6.345], [0.507, 2.109, 9.042], [14.115, 8.996, 7.466], [6.238, 12.71, 12.708], [4.209, 9.552, 6.764], [11.429, 12.677, 7.805], [3.384, 4.517, 0.861], [5.092, 1.476, 14.407], [7.182, 3.46, 5.281], [4.795, 10.588, 1.488], [2.146, 6.988, 5.386], [1.453, 11.945, 2.864], [11.384, 9.205, 12.85], [13.213, 12.125, 10.975], [13.461, 4.735, 4.503], [10.788, 2.083, 0.307], [10.972, 2.504, 2.653], [1.709, 1.128, 1.548], [0.266, 6.673, 14.256], [13.743, 8.617, 3.672], [0.08, 14.396, 8.758], [2.236, 8.142, 1.307], [4.524, 10.306, 4.429], [12.804, 13.744, 2.128], [7.719, 9.883, 13.837], [8.039, 2.844, 9.047], [10.716, 9.235, 5.741]]}}, "structure_as_vasp_had_left_it": {"cubic_cell_side_angstrom": 14.571, "positions_angstrom": {"Ge": [[6.361, 4.522, 9.333], [7.163, 10.808, 1.442], [4.08, 6.739, 1.289], [3.621, 11.541, 7.882], [1.636, 2.287, 3.671], [5.052, 2.977, 6.164], [13.738, 6.601, 10.719], [9.704, 10.913, 12.993], [9.844, 4.22, 14.273], [8.104, 3.168, 11.398], [0.499, 14.127, 2.886], [1.972, 5.109, 13.616], [3.319, 12.378, 4.317], [12.356, 0.253, 8.358]], "Sb": [[13.13, 5.847, 7.417], [7.722, 1.564, 0.352], [0.575, 6.471, 3.319], [7.247, 6.039, 5.633], [7.727, 7.336, 2.174], [5.01, 13.284, 1.039], [5.279, 0.419, 12.0], [4.228, 11.467, 11.349], [3.705, 8.314, 12.748], [13.198, 2.874, 10.74], [12.773, 13.226, 13.23], [1.042, 9.356, 5.321], [11.626, 10.169, 10.36], [1.584, 8.596, 8.995]], "Se": [[9.307, 11.368, 10.717], [9.185, 6.101, 3.888], [10.388, 12.784, 14.241], [12.76, 12.284, 5.882], [7.619, 13.095, 1.749], [4.405, 4.444, 7.942], [11.574, 3.764, 8.055], [8.982, 9.998, 7.369], [8.23, 9.652, 3.193], [8.989, 6.133, 7.552], [13.84, 11.314, 0.142], [11.191, 0.308, 3.42], [9.608, 7.588, 0.064], [5.646, 7.318, 14.165], [11.441, 0.957, 10.424], [2.673, 14.207, 11.938], [1.878, 11.184, 9.473], [1.305, 11.066, 13.614], [14.258, 1.885, 12.992], [0.097, 8.733, 11.148], [13.222, 5.591, 12.776], [4.406, 14.269, 3.461], [5.198, 9.041, 10.786], [0.629, 0.599, 5.017], [11.124, 11.183, 4.594], [1.663, 3.028, 12.484], [6.82, 14.521, 5.464], [11.709, 6.704, 9.485], [3.058, 6.033, 11.679], [14.32, 3.384, 2.762], [2.437, 12.964, 6.432], [5.325, 12.513, 9.236], [5.133, 0.754, 6.945], [0.561, 5.48, 9.106], [8.351, 1.024, 12.413], [10.998, 5.902, 0.915], [7.554, 4.186, 0.275], [3.453, 3.655, 4.408], [10.045, 4.48, 11.935], [7.357, 6.717, 9.131], [5.997, 4.257, 11.691], [5.328, 6.884, 3.308], [11.912, 1.891, 6.653], [2.245, 13.214, 14.046], [8.753, 13.959, 6.679], [7.84, 11.673, 6.354], [0.511, 2.112, 9.035], [14.107, 9.005, 7.468], [6.241, 12.703, 12.71], [4.201, 9.541, 6.761], [11.426, 12.676, 7.811], [3.388, 4.507, 0.858], [5.094, 1.461, 14.414], [7.188, 3.454, 5.285], [4.796, 10.579, 1.496], [2.127, 6.989, 5.381], [1.457, 11.944, 2.857], [11.396, 9.209, 12.857], [13.219, 12.13, 10.972], [13.439, 4.734, 4.504], [10.783, 2.076, 0.302], [10.975, 2.498, 2.65], [1.706, 1.133, 1.549], [0.27, 6.668, 14.255], [13.727, 8.631, 3.67], [0.083, 14.398, 8.762], [2.23, 8.136, 1.316], [4.522, 10.299, 4.418], [12.8, 13.737, 2.127], [7.723, 9.877, 13.839], [8.036, 2.85, 9.042], [10.711, 9.237, 5.751]]}}, "notes_on_the_results": {"why_null": "Values of youngs_modulus_gpa, bulk_modulus_gpa and shear_modulus_gpa that aren't known to be sound are left out."}, "run_times": ["melt and quench on a learned NEP in LAMMPS, and an anneal on PET-MAD-S 1.6, 6 runs (100 atoms): 978 to 1,119 s each on 4 vCPUs (AMD EPYC).", "r²SCAN+rVV10 relaxation in our DFT code, 6 runs (100 atoms): 115 to 448 s each on 8 vCPUs (AMD EPYC, Intel Xeon).", "r²SCAN optical spectrum and HSE06 levels in our DFT code, 6 runs (100 atoms): 132 to 345 s each on 16 vCPUs (AMD EPYC, Intel Xeon)."]}